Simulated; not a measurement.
{"film": "amorphous Ga–Zn oxide (Ga:Zn = 1:1)", "defect": "one H in an oxygen vacancy", "method": "Plane-wave PAW DFT in VASP 6.6.1, with the potentials In_d, Ga_d_GW, Zn, O and H, at 450 eV, in a periodic amorphous cell of about 72 metal atoms, made self-consistent at the one k-point (¼, ¼, ¼). Each run begins with a rough one in PBEsol, which in a charged cell gives a BRMIX warning, as it starts from neutral atoms. Every run is a single point at a structure that r²SCAN relaxed in our DFT code, in a cell that a learned potential had quenched. A defect's structure is a minimum from a search about one site. It needn't be the lowest there, nor its charge the stable one. The cell has one defect for about 100 O, and a uniform background cancels any charge. Its O are matched to the perfect film's by the least movement, which also names any vacant site, and a distance from the defect is from the nearest of that site and its H. r²SCAN and LAK are meta-GGAs, and HSE06 is a screened hybrid. A shift is a core electron's binding energy, as XPS sees it, less its element's mean in the perfect cell. An initial-state shift has no hole, and is that of the depth of r²SCAN's 1s level, for the metals too. A shift with the hole comes from the cost in total energy of taking an electron from one atom's O 1s, In 3d, Ga 2p or Zn 2p shell and out of the cell, while the valence electrons relax, without spin, and the atoms and the other core electrons are held. That cost less the 1s level's depth is set against its mean over eight O, or two atoms of that metal, drawn at random from the perfect cell, and the difference is added to the initial-state shift. A defect's cell is aligned with the perfect one on the levels of the half of the atoms that lie furthest from the defect. The atoms described are any hydroxyl's O, the nearest metal to any H on metal and, where electrons are trapped, the nearby metal or pair of metals whose spheres gain most s electrons in r²SCAN. Beside an H, those must also match the metals that hold the electrons in our DFT code. If that leaves no O or no metal, the most changed one is added, which is that within 4 Å whose 1s level the defect moves most, up or down. In, Ga and Zn count as bonded to O within 2.65, 2.35 and 2.5 Å, and to H within 2.45, 2.2 and 2.25, and H to O within 1.3.", "film's_making": "The film is modelled by 8 cubic, periodic and stoichiometric cells of 162 atoms, with no surface and no hydrogen of their own. A learned potential cooled each from a melt, at 10 K/ps from 1,900 to 700 K, at no pressure. r²SCAN relaxed the cells to zero pressure, though a cube keeps a shear stress of about 1 GPa, and aged them: it put a vacancy (neutral, and +2) or a proton at each O, or a hydride beside each metal atom, relaxed, undid that and relaxed again, and kept any form that was over 0.04 eV lower with no O–O or metal–metal bond. A wider search can still find lower ones. A sputtered or ALD film isn't made so, and its structure may differ.", "known_errors": "An initial-state shift can have the wrong sign beside a defect: in our first 450 or so defects, r²SCAN's hole added 0.4 to 1.0 eV at a hydroxyl, and took 0.3 to 1.0 eV from a metal with trapped electrons, 0.2 ± 0.1 from a hydride's metal and 0.1 ± 0.2 from an O beside a vacancy. Beside a charged defect that was alone, with no free carriers, the shifts would be roughly 0.2 eV higher for each positive charge and lower for each negative one, which can be 100% of them, and that isn't added. The few drawn atoms leave the zero of the shifts with a hole unsure by about 0.04 eV, or 8% of a shift of 0.5 eV. In five defects' cells, a cutoff of 600 eV or four k-points moved r²SCAN's shifts by at most 0.01 eV, or 2% of their mean size. Between gases, such shifts were within about 5% of those of PySCF with all electrons, though each metal had only two or three gases. No larger cell was tried, and no second code has repeated a film.", "lab_check": "Against hydroxyls' measured O 1s shifts in eight crystalline hydroxides and oxyhydroxides, r²SCAN's were 14% (0.16 eV) off on average, mostly too small, which passes our bar of 25%. LAK's and HSE06's were 12% off. In amorphous InGaZnO₄, ZnGa₂O₄ and ZnAl₂O₄, seven separations of O 1s from a metal's line, less the same in that metal's own oxide, were 92% (0.23 eV) off in r²SCAN, which misses that bar, though the sources themselves scatter by 0.1 to 0.3 eV. The shifts of metal–metal bonds in GaSe and InSe had the right sign and were 33% too small, but are too few for a test. No shift at a vacancy or a hydride was checked.", "series": "XPS shifts: single H atoms in oxygen vacancies in amorphous Ga–Zn oxide (Ga:Zn = 1:1)", "cell": {"name": "cell 5, site 101", "atoms_with_no_defect": "Ga36 Zn36 O90", "side_Å": 12.7, "film's_density_g/cm³": 5.17}, "charge": "−1", "hydrogen_is": "H on metal", "metals_about_the_vacant_site_in_the_perfect_film": "Ga2Zn", "atoms_within_4_Å_of_the_defect_or_described_below,_by_their_numbers_in_this_cell,_xyz_in_Å": "the vacant site: -0.02 -0.65 0.46; H 161: 0.00 0.00 0.00; Ga 35: -1.37 0.18 -0.73; Ga 26: 0.22 0.13 1.97; Zn 70: 0.92 -2.15 1.73; O 93: 1.16 0.62 -2.14; O 156: -0.96 1.75 1.68; O 81: -1.54 -1.33 -1.86; O 119: -2.76 -0.08 0.47; O 149: -1.52 1.91 -1.46; Zn 63: 0.65 2.44 -1.69; O 96: 1.25 2.83 0.08; O 114: -0.88 -0.16 3.47; O 135: 1.73 1.13 2.46; Ga 18: -2.76 1.26 1.74; Zn 43: 2.76 1.98 0.97; Zn 71: 3.03 0.21 -1.82; O 120: 1.68 -3.70 1.07; Ga 23: -0.20 -2.14 -2.83; Ga 27: -0.09 3.35 1.20; O 131: 1.36 -2.76 -2.25; O 75: -0.34 -3.20 3.37", "about_this_form": ["Its H is bonded as at charge +1, and metals nearby trap the two further electrons. Except in Ga-rich films with no In, such forms nearly always lie over their site's form at +1 in HSE06, even with the Fermi level at the conduction edge."], "atoms": [{"line": "O 1s of atom 156", "is": "the most changed O within 4 Å", "neighbours_(and_how_many_O_each_metal_has)": "Ga at 1.87 Å (4 O), Ga at 1.88 Å (4 O), Ga at 2.03 Å (3 O)", "from_the_defect_Å": 2.61, "in_the_perfect_film": "Ga at 1.89 Å (4 O), Ga at 1.89 Å (4 O), Ga at 1.89 Å (4 O)", "moved_from_there_Å": 0.13, "initial-state_shift_in_r²SCAN_eV": -0.12, "of_which_the_change_from_the_perfect_film_eV": -0.47, "shift_with_the_hole_eV": {"r²SCAN": -0.13, "LAK": -0.14, "HSE06": -0.14}}, {"line": "Ga 2p of atom 35", "is": "the nearest metal to an H on metal", "neighbours": "O at 1.86, 1.88 and 1.89 Å; H at 1.56 Å; nearest metal Ga at 3.03 Å", "from_the_defect_Å": 1.56, "in_the_perfect_film": "O at 1.86, 1.86, 1.88 and 1.89 Å; nearest metal Ga at 3.04 Å", "moved_from_there_Å": 0.11, "initial-state_shift_in_r²SCAN_eV": 0.11, "of_which_the_change_from_the_perfect_film_eV": -0.31, "shift_with_the_hole_eV": {"r²SCAN": -0.22, "LAK": -0.19, "HSE06": -0.25}}, {"line": "Zn 2p of atom 70", "is": "a metal with a share of the trapped electrons", "neighbours": "O at 1.85 and 2.33 Å; nearest metal Ga at 2.40 Å", "from_the_defect_Å": 2.17, "in_the_perfect_film": "O at 1.90, 1.91 and 1.94 Å; nearest metal Zn at 2.83 Å", "moved_from_there_Å": 1.55, "s_electrons_gained_in_r²SCAN": 0.2, "initial-state_shift_in_r²SCAN_eV": 1.04, "of_which_the_change_from_the_perfect_film_eV": 0.27, "shift_with_the_hole_eV": {"r²SCAN": 0.38, "LAK": 0.33, "HSE06": 0.31}}, {"line": "Ga 2p of atom 26", "is": "a metal with a share of the trapped electrons", "neighbours": "O at 1.87, 1.88 and 2.03 Å; H at 1.99 Å; nearest metal Zn at 2.40 Å", "from_the_defect_Å": 1.72, "in_the_perfect_film": "O at 1.82, 1.82, 1.84 and 1.89 Å; nearest metal Ga at 3.03 Å", "moved_from_there_Å": 0.27, "s_electrons_gained_in_r²SCAN": 0.07, "initial-state_shift_in_r²SCAN_eV": -0.04, "of_which_the_change_from_the_perfect_film_eV": -0.09, "shift_with_the_hole_eV": {"r²SCAN": -0.54, "LAK": -0.54, "HSE06": -0.58}}], "other_atoms_within_4_Å": {"columns": "the atom (and its neighbours), its distance from the defect in Å, its initial-state shift in r²SCAN, and the change in that from the perfect film, in eV", "rows": ["O 93 (Zn3) 2.51 -0.66 -0.15", "O 81 (Ga3) 2.75 0.63 -0.12", "O 119 (Ga2Zn) 2.81 -0.26 0.01", "O 149 (GaZn3) 2.84 0.37 -0.23", "Zn 63 (4 O) 3.04 -0.35 -0.09", "O 96 (GaZn2) 3.10 -0.81 -0.20", "O 114 (Ga2Zn) 3.17 -0.45 -0.31", "O 135 (Ga2Zn) 3.20 -0.32 -0.43", "Ga 18 (4 O) 3.50 -0.30 -0.11", "Zn 43 (4 O) 3.53 -0.55 -0.19", "Zn 71 (4 O) 3.53 -0.29 -0.06", "O 120 (GaZn2) 3.54 -0.25 0.05", "Ga 23 (4 O) 3.55 0.19 0.07", "Ga 27 (4 O) 3.56 -0.53 -0.20", "O 131 (Ga2Zn) 3.70 0.22 0.00", "O 75 (GaZn3, was GaZn2) 3.88 0.35 0.41"]}, "initial-state_shifts_in_r²SCAN_of_the_cell's_89_O": {"mean_change_from_the_perfect_film_of_the_11_within_4_Å_eV": -0.13, "greatest_eV": {"here": 1.21, "at_the_same_sites_in_the_perfect_film": 1.25}, "number_over_+0.8_eV": {"here": 1, "at_the_same_sites_in_the_perfect_film": 1}}, "rough_addition_to_the_shifts_beside_the_defect_if_it_were_alone,_with_no_background_or_free_carriers,_as_a_point_charge_in_the_film's_calculated_static_permittivity_eV": -0.24, "mean_seconds_for_one_hole_on_16_vCPUs,_with_the_last_two_starting_from_r²SCAN's_orbitals": {"the start in PBEsol": 228, "r²SCAN": 282, "LAK": 308, "HSE06": 2474}, "run_times": ["r²SCAN ground state, with core levels and field gradients, in VASP, 2 runs (162 atoms): 355 to 818 s each on 16 vCPUs (AMD EPYC).", "single points with a core hole in r²SCAN, then LAK, then HSE06, in VASP, 4 runs (162 atoms): 2,514 to 3,872 s each on 16 vCPUs (AMD EPYC, Intel Xeon).", "LAK ground state, with core levels and field gradients, in VASP (162 atoms): 570 s on 16 vCPUs (Intel Xeon).", "HSE06 ground state, with core levels and field gradients, in VASP (162 atoms): 2,916 s on 16 vCPUs (AMD EPYC)."]}